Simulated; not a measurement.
{"formula": "ZnInGaTeSe3", "space_group": "P1", "property": "surface energy and band edges", "of": {"face": "(1 -1 0)", "terminations": ["ZnInSe2, with Se at 1.99 Å beneath it as cut", "Te, with Ga at 0.10 Å beneath it as cut"]}, "method": {"name": "r²SCAN+rVV10 on a slab", "program": "dft"}, "notes": ["The cut breaks 2.2 Ga–Se (2.43 Å), 2.2 In–Se (2.61 Å) and 2.2 Zn–Te (2.63 Å) bonds per nm², for the two new faces together.", "The slab's two sides differ, so its energy and stress are their means, and any pair of numbers is in the order of the terminations.", "The slab is bare and stoichiometric. A learned potential (PET-OMat) chose its cut.", "The values leave out spin–orbit coupling.", "The remaining notes are on the crystal's structure and ground state.", "The gap in r²SCAN+rVV10 is typically 20 to 30% too narrow, by our tests.", "With spin–orbit coupling a gap in r²SCAN+rVV10 is usually too narrow, so it needn't be nearer the real one than the gap without."], "caution": "Some of these results are doubtful; see the notes after them.", "values": {"mean_surface_energy_J_per_m2": null, "ionisation_energy_eV": null, "electron_affinity_eV": null}, "structure": {"cell": {"a": 5.819, "b": 5.825, "c": 6.868, "alpha": 113.88, "beta": 113.79, "gamma": 91.3}, "sites": [["Zn", "1a", 0, 0, 0], ["In", "1a", 0.4861, 0.5177, 0.003], ["Ga", "1a", 0.2584, 0.7762, 0.5141], ["Te", "1a", 0.881, 0.3746, 0.2923], ["Se", "1a", 0.0983, 0.119, 0.7326], ["Se", "1a", 0.3785, 0.9175, 0.2747], ["Se", "1a", 0.6224, 0.6359, 0.7317]], "relaxed_in": "r²SCAN+rVV10", "starting_structure": "a calculated one from the Open Quantum Materials Database", "slab": {"atoms": 42, "thickness_A": 25.0, "surface_cell": {"a": 6.87, "b": 6.98, "gamma": 108.0}}}, "ground_state": {"method": "r²SCAN+rVV10", "program": "dft", "energy_above_hull_meV_per_atom": 19, "magnetic_order": "none"}, "notes_on_the_results": {"notes": ["As cut, the slab has an electric field inside, from a polar cut or from charge that passes between its sides, and it wasn't relaxed. Another termination of this face needn't have one. Such a field tilts a slab's levels, and makes its energy depend on its thickness. So its figures are unreliable, and none is given as a value."], "on_the_method": {"known_error": "None applies, since it gives no value."}}, "run_times": {"this_property": ["The learned potential PET-OMat, first guess at the structure, which DFT may not use (7 atoms): 8 s on 4 vCPUs (AMD EPYC).", "The learned potential PET-OMat, screening and relaxations of candidate slabs, 6 runs (at most 128 atoms): from 52 s (1 face) to 3.5 min (12 faces) on 16 vCPUs (AMD EPYC), summing to 8.4 min.", "r²SCAN+rVV10 single point, 41 runs: from 20 s (14 atoms, 40 k-points) to 42 min (56 atoms, 50 k-points, cell with vacuum) on 16 vCPUs, summing to 4.6 h.", "r²SCAN+rVV10 single point, 5 runs (7 atoms): from 16 s (54 k-points) to 32 s (60 k-points) on 4 vCPUs, summing to 2.1 min.", "r²SCAN+rVV10 relaxation in a fixed cell, 5 runs (cell with vacuum): from 10 min (42 atoms, 6 k-points, 8 steps) to 3.8 h (56 atoms, 28 k-points, 17 steps) on 16 vCPUs, summing to 5.9 h.", "r²SCAN+rVV10 single point with band energies (56 atoms, 8 k-points, bands at 22 k-points, cell with vacuum): 16 min on 16 vCPUs (Intel Xeon).", "r²SCAN+rVV10 single point with band energies, 2 runs (7 atoms, bands at 1 k-point): 27 s (45 k-points) and 32 s (4×4×4 k-mesh) on 4 vCPUs (Intel Xeon).", "HSE06 single point with band energies (7 atoms, 4×4×4 k-mesh, bands at 1 k-point): 2.2 min on 16 vCPUs (Intel Xeon).", "HSE06 single point (42 atoms, 6 k-points, cell with vacuum): 80 min on 16 vCPUs (Intel Xeon).", "HSE06 single point (42 atoms, 8 k-points, cell with vacuum): 85 min on 32 vCPUs (AMD EPYC).", "Together these used 242 vCPU-hours.", "These runs were for 12 cuts of its faces together."]}}